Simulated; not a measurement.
{"formula": "RbY2CuTe4", "space_group": "Cmcm", "property": "relaxed structure and formation energy", "method": {"name": "r²SCAN+rVV10", "program": "dft"}, "notes": ["A learned potential took the relaxation's first steps, and DFT finished it. No distortion of lower symmetry was looked for, except any that an order of spins or orbitals brings, so the crystal may be unstable against one.", "The values with spin–orbit coupling rest on a further run, with no atom moved. All the others leave it out.", "The hull is built from a list of measured and predicted phases of these elements, in the same method. Most of those were relaxed by a learned potential and then loosely by DFT, which in a few left the potential's cell as it was.", "In our tests the cohesive energies of 22 transition metals missed by 0.4 eV per atom on average, and a compound carries its elements' errors in proportion.", "A label such as Te1 counts that element's sites, in the structure's order.", "The formation energy is relative to bcc Rb, hcp Y (ferromagnetic in r²SCAN+rVV10, unlike the real metal; the moments lower that metal by about 40 meV per Y atom), fcc Cu and trigonal Te.", "Our list of phases has no other structure of this formula, so none was compared.", "r²SCAN+rVV10 puts Cu's and Ag's filled d levels too high, so such a compound's gap is typically 0.6 to 1.1 eV too narrow, and can close.", "With spin–orbit coupling a gap in r²SCAN+rVV10 is usually too narrow, so it needn't be nearer the real one than the gap without."], "values": {"formation_energy_eV_per_atom": -1.363, "energy_above_hull_meV_per_atom": 6, "cohesive_energy_eV_per_atom": 4.32, "band_gap_eV": 0.75, "gap_is_direct": false, "least_direct_gap_eV": 1.03, "density_g_per_cm3": 5.49, "volume_Å3_per_atom": 31.67, "magnetic_order": "none", "formation_energy_with_spin_orbit_eV_per_atom": -1.355, "band_gap_with_spin_orbit_eV": 0.59, "least_direct_gap_with_spin_orbit_eV": 0.92, "dimensions_of_bonding": 3, "is_polar": false, "nearest_neighbours_Å": {"Cu–Te": 2.61, "Y–Te": 3.03, "Rb–Te": 3.47}, "neighbours": {"Rb": "8 Te (2 at 3.47, 4 at 3.56 and 2 at 4.19 Å) and 3 Cu (2 at 4.07 and 1 at 4.12 Å) [1 more Te at 4.85 Å]", "Y": "6 Te at 3.03 to 3.15 Å [YTe₆ octahedron, angles 84 to 94°]", "Cu": "4 Te (2 at 2.61 and 2 at 2.63 Å) [CuTe₄ tetrahedron, angles 106 to 114°]", "Te1": "4 Y at 3.15 Å and 2 Rb at 4.19 Å", "Te2": "2 Cu at 2.61 Å (114° apart), 2 Y at 3.03 Å and 2 Rb at 3.47 Å", "Te3": "1 Cu at 2.63 Å, 3 Y (2 at 3.04 and 1 at 3.10 Å) and 2 Rb at 3.56 Å"}, "shortest_distances_of_other_pairs_Å": {"Y–Cu": 3.62}, "lowest_mixture_of_other_formulas": [{"formula": "RbYTe2", "space_group": "R-3m", "share_of_atoms": 0.5, "formation_energy_eV_per_atom": -1.66, "structure_is_by_analogy": true}, {"formula": "Y2Te3", "space_group": "Fddd", "share_of_atoms": 0.312, "formation_energy_eV_per_atom": -1.685, "structure_is_from": "the Materials Project"}, {"formula": "Cu7Te4", "space_group": "P-3m1", "share_of_atoms": 0.172, "formation_energy_eV_per_atom": -0.071, "structure_is_from": "OQMD"}, {"formula": "Cu", "share_of_atoms": 0.016}], "energy_above_that_mixture_meV_per_atom": 6}, "structure": {"cell": {"a": 4.378, "b": 15.095, "c": 15.335}, "sites": [["Rb", "4c", 0, 0.1114, 0.25], ["Y", "8f", 0, 0.3652, 0.0641], ["Cu", "4c", 0, 0.8388, 0.25], ["Te", "4a", 0, 0, 0], ["Te", "4c", 0, 0.4327, 0.25], ["Te", "8f", 0, 0.2657, 0.6125]], "relaxed_in": "r²SCAN+rVV10", "before_relaxation": {"source": "a calculated one from the Alexandria database", "space_group": "Cmcm", "cell": {"a": 4.41, "b": 15.329, "c": 15.501}, "sites": [["Rb", "4c", 0, 0.1128, 0.25], ["Y", "8f", 0, 0.3661, 0.0645], ["Cu", "4c", 0, 0.8388, 0.25], ["Te", "4a", 0, 0, 0], ["Te", "4c", 0, 0.4326, 0.25], ["Te", "8f", 0, 0.2637, 0.6109]]}}, "notes_on_the_results": {"notes": ["Through its 6 Te, Y shares edges with 5 Y and 2 Cu, and corners with 3 Y (Y–Te–Y 141 to 180°) and 1 Cu. Through its 4 Te, Cu shares edges with 4 Y, and corners with 2 Y and 2 Cu (Cu–Te–Cu 114°). That count leaves out Rb.", "No moments survive from a start with parallel spins.", "The band gap is indirect, from Γ to the zone-boundary point k = (0, 1, 0). The least direct gap lies at a point near k = (0, 0.86, 0). Here k is in the reciprocal axes of the conventional cell."], "on_the_method": {"known_error": "On compounds with a large volume per atom in our tests, it missed measured formation enthalpies by 0.06 eV per atom and volumes by 1.7% on average. Its competing phases and elements may have used any of our builds. Put on one zero, their energies agreed within 0.13 meV per atom in nine of ten, but about one magnetic run in fifty ended in another state."}}, "run_times": {"relaxation_and_ground_state": ["The learned potential PET-MAD, first guess at the structure, which DFT may not use (16 atoms): 15 s on 4 vCPUs (Intel Xeon).", "r²SCAN+rVV10 single point, 2 runs (16 atoms, 24 k-points): 32 s and 64 s (spin-polarised) on 4 vCPUs (Intel Xeon).", "r²SCAN+rVV10 single point, 2 runs (16 atoms): 12 s (96 k-points) and 18 s (80 k-points) on 16 vCPUs (Intel Xeon).", "r²SCAN+rVV10 relaxation (16 atoms, 48 k-points, 5 steps): 19 s on 16 vCPUs (Intel Xeon).", "r²SCAN+rVV10 single point with band energies, 2 runs (16 atoms, 48 k-points): 21 s (bands at 15 k-points) and 27 s (bands at 70 k-points) on 16 vCPUs (Intel Xeon).", "r²SCAN+rVV10 single point with band energies (16 atoms, 48 k-points, bands at 6 k-points): 52 s on 4 vCPUs (Intel Xeon).", "r²SCAN+rVV10+SOC single point with band energies, 2 runs (16 atoms, 24 k-points): 22 s (bands at 9 k-points) and 54 s (with a search for the band edges over many further k-points) on 16 vCPUs (Intel Xeon).", "Together these used 57 vCPU-minutes."]}}